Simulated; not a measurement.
{"formula": "CsPbPSe4", "space_group": "Pnma", "property": "surface energy and band edges", "of": {"face": "(0 1 0)", "termination": "half a plane of Se, with CsPbPSe2 at 1.78 Å beneath it as cut"}, "method": {"name": "r²SCAN+rVV10 on a slab, with HSE06 for the band edges that are marked so", "program": "dft", "known_error": "In our tests on ten faces, ionisation energies were on average 0.4 eV off in HSE06 and 0.8 in r²SCAN, and up to 1.1 and 1.7 too low (MgO), and seven faces' affinities 0.3 and 0.4 eV off on average, and up to 0.9 and 1.2; the surface energy is untested."}, "notes": ["The cut leaves half of one plane on each side, and a face that ends in a whole plane can have very different values.", "The cut breaks 6.5 Cs–Se (3.66 to 3.77 Å) and 3.3 Pb–Se (3.13 Å) bonds per nm², for the two new faces together.", "The slab is bare and stoichiometric. A learned potential (PET-OMat) chose its cut and starting positions, from which r²SCAN+rVV10 relaxed it, with its middle held. A reconstruction may have been missed.", "The remaining notes are on the crystal's structure and ground state.", "With spin–orbit coupling a gap in r²SCAN+rVV10 is usually too narrow, so it needn't be nearer the real one than the gap without."], "caution": "Some of these results are doubtful; see the notes after them.", "values": {"surface_energy_J_per_m2": null, "ionisation_energy_eV": 5.34, "electron_affinity_eV": 3.44, "ionisation_energy_hse06_eV": 5.61, "electron_affinity_hse06_eV": 3.25, "gap_at_face_eV": 1.91, "tensile_surface_stress_averaged_over_directions_N_per_m": -0.1, "outer_atoms_move_out_from_slab_middle_A": {"Se": -0.13}}, "structure": {"cell": {"a": 18.29, "b": 7.077, "c": 6.723}, "sites": [["Cs", "4c", 0.2116, 0.25, 0.0106], ["Pb", "4c", 0.4798, 0.25, 0.7861], ["P", "4c", 0.4077, 0.25, 0.2789], ["Se", "4c", 0.0251, 0.25, 0.1444], ["Se", "4c", 0.3372, 0.25, 0.5432], ["Se", "8d", 0.114, 0.499, 0.5921]], "relaxed_in": "r²SCAN+rVV10", "starting_structure": "a calculated one from the Materials Project", "slab": {"atoms": 84, "thickness_A": 21.2, "surface_cell": {"a": 6.72, "b": 18.29, "gamma": 90.0}}}, "ground_state": {"method": "r²SCAN+rVV10", "program": "dft", "energy_above_hull_meV_per_atom": 0, "magnetic_order": "none"}, "notes_on_the_results": {"notes": ["Relaxed in a learned potential, the crystal would itself distort in this face's cell. That may have lowered the surface energy by up to 0.03 J/m², so it isn't given as a value. The slab's free planes may have distorted too, so its other values are less sure.", "The values leave out spin–orbit coupling, which takes the crystal's gap from 1.91 to 1.77 eV, and can move both band edges.", "The remaining notes are on the crystal's structure and ground state.", "The ground state's band edges weren't searched for again with spin–orbit coupling, so its gap with that may be too wide.", "Spin–orbit coupling narrows the gap in r²SCAN+rVV10 little, if at all. In our tests on such compounds of Pb, Bi or Po, that gap was typically 20 to 30% narrower than HSE06's, which may itself be too wide."]}, "run_times": {"this_property": ["The learned potential PET-OMat, first guess at the structure, which DFT may not use (28 atoms): 16 s on 4 vCPUs (AMD EPYC).", "The learned potential PET-OMat, screening and relaxations of candidate slabs, 4 runs: from 92 s (at most 128 atoms, 1 face) to 13 min (at most 128 atoms, 14 faces) on 16 vCPUs (AMD EPYC), summing to 21 min.", "r²SCAN+rVV10 relaxation in a fixed cell, 6 runs (cell with vacuum): from 32 s (56 atoms, 3 k-points, 7 steps) to 2.1 min (56 atoms, 9 k-points, 5 steps) on 16 vCPUs, summing to 8.2 min.", "r²SCAN+rVV10 single point, 3 runs (28 atoms): from 35 s (4 k-points, cell with vacuum) to 48 s (9 k-points, cell with vacuum) on 4 vCPUs (Intel Xeon), summing to 2.0 min.", "r²SCAN+rVV10 single point, 8 runs: from 14 s (28 atoms, 24 k-points) to 2.2 min (84 atoms, 6 k-points, cell with vacuum) on 16 vCPUs (Intel Xeon), summing to 7.8 min.", "r²SCAN+rVV10 single point with band energies, 3 runs (cell with vacuum): from 2.8 min (56 atoms, 9 k-points, bands at 16 k-points) to 4.9 min (84 atoms, 6 k-points, bands at 10 k-points) on 16 vCPUs (Intel Xeon), summing to 12 min.", "r²SCAN+rVV10 single point with band energies, 2 runs (28 atoms, 12 k-points, bands at 1 k-point): 27 to 28 s each on 4 vCPUs (Intel Xeon).", "HSE06 single point with band energies (28 atoms, 12 k-points, bands at 3 k-points): 67 s on 32 vCPUs (Intel Xeon).", "HSE06 single point, 2 runs (cell with vacuum): 81 s (28 atoms, 4 k-points) and 4.0 min (56 atoms, 2 k-points) on 16 vCPUs (Intel Xeon).", "Together these used 15 vCPU-hours.", "These runs were for 3 cuts of its faces together."]}}